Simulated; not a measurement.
{"formula": "Fe3Ir4", "space_group": "I4/mmm", "property": "optical response and colour of a metal", "method": {"name": "r²SCAN", "program": "dft", "known_error": "In our tests on 21 metals, its reflectance near 633 nm missed the measured one by 4 percentage points in the median, but by 19 to 28 in copper, TiN and AuAl₂, and in an earlier test by 38 in VN."}, "notes": ["The spectrum is that of independent particles, without local fields or spin–orbit coupling. The free electrons' damping isn't calculated, but taken as 0.1 eV. The transitions between bands are smeared by 0.1 eV, and their lifetimes, which would smooth peaks and dips, are left out.", "A reflectance is a flat surface's at normal incidence, and the colour is that of its mirror reflection in daylight. They and ε are means over polarisations. The film is free-standing and has that mean ε, and the sunlight is AM1.5G. The sphere is far smaller than the wavelength, and a value for a range is a mean over photon energy.", "These are the figures of the magnetic order that is given, and can change much with that order. The plasma energy and colour can be far off if the moments are false.", "The lowest plasmon is taken as the first energy at which ε₁ rises through zero with an ε₂ under 2, or under 5 if that zero is sharp.", "The remaining notes are on the crystal's structure and ground state.", "r²SCAN puts the magnetic metals Cr, Fe and Co too low in energy beside many of their compounds, so one that has been made can seem unstable, most of all where that element is among its competing phases.", "r²SCAN can give a metal moments that are too large, or that the real one lacks, and can choose the wrong order."], "caution": "The crystal's structure or ground state is in some doubt; see the notes after the results.", "structure": {"cell": {"a": 2.771, "c": 24.396}, "sites": [["Fe", "2a", 0, 0, 0], ["Fe", "4e", 0, 0, 0.2813], ["Ir", "4e", 0, 0, 0.1507], ["Ir", "4e", 0, 0, 0.4283]], "relaxed_in": "r²SCAN", "starting_structure": "a calculated one from the Alexandria database"}, "values": {"unscreened_plasma_energy_of_free_electrons_eV": 5.37, "least_unscreened_plasma_energy_over_polarisations_eV": 3.24, "polarisation_of_plasmon_and_onset": "across c", "lowest_plasmon_eV": null, "interband_onset_eV": null, "reflectance_percent": {"450 nm": 65, "550 nm": 67, "633 nm": 68, "650 nm": 68}, "permittivity_at_633_nm": {"ε1": -11, "ε2": 34}, "interband_ε2": {"0.5 eV": 133, "0.75 eV": 96, "1 eV": 72, "1.25 eV": 54, "1.5 eV": 38, "2 eV": 33, "3 eV": 19, "5 eV": 7.6}, "plasmonic_quality_−ε1/ε2_at_633_nm": 0.32, "colour_CIELAB": {"L*": 86, "a*": 0, "b*": 2, "C*": 2}, "sunlight_absorbed_by_an_opaque_piece_percent": 29, "daylight_through_a_10_nm_film_percent": 13, "width_of_hyperbolic_range_eV": 0.0, "absorption_of_a_small_sphere_in_water_um2_per_um3": {"400 to 700 nm": 9.8, "700 to 1350 nm": 2.8}, "mean_interband_ε2_from_800_to_2500_nm": 74}, "ground_state": {"method": "r²SCAN", "program": "dft", "energy_above_hull_meV_per_atom": 140, "magnetic_order": "ferrimagnetic", "kind_of_order_is_decided_in_this_method": false}, "notes_on_the_results": {"notes": ["The free electrons' plasma energy is 5.37 eV (6.2 across c and 3.2 along c). The plasmon is given for light polarised across c, where the crystal conducts best. That polarisation's ε₁ first rises through zero at 11.26 eV, but with an ε₂ of 3.0 that is too damped to count as a plasmon. With such a loss a zero counts only if its width is under a fifth of its energy, and this one's width is more than that energy. That polarisation has no plasmon up to 24 eV.", "For light polarised across c, the ε₂ of the transitions between bands is already over 1 at 0.3 eV, the lowest energy that is looked at, so no onset is given.", "At 633 nm, depending on the polarisation, it reflects 69% across c and 66% along c, a contrast of 3 points.", "The absorption of a small sphere of it in water has no strong, clear peak between 0.5 and 5 eV, but rises to 64 μm² per μm³ by 5 eV. The sphere's plasmon needs ε₁ near −3.5 and a small ε₂.", "From 0.3 eV, the lowest energy that is looked at, to 0.47 eV, ε₁ is negative for one polarisation and positive for another. But to count as hyperbolic it has to be larger in size than ε₂ in both, and no such range is 0.05 eV wide. Within that stretch it comes nearest at 0.33 eV, where ε is −251 + 237i across c and 29 + 240i along c.", "The remaining notes are on the crystal's structure and ground state.", "The magnetic order is undecided, since the lowest states are too close to rank with confidence."]}, "run_times": {"this_property": ["r²SCAN single point with independent-particle optics (7 atoms, 1,600 k-points, 65 empty bands, spin-polarised): 18 min on 16 vCPUs (AMD EPYC)."]}}